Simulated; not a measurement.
{"formula": "Be2TeSe", "space_group": "I-42d", "property": "point defect", "of": {"defect": "Se vacancy"}, "method": {"name": "r²SCAN supercell at one k-point, searched from several starting structures in PBEsol, corrected for its size, and set against HSE06's band edges", "program": "VASP 6.6.1, with our DFT code for the band edges and the permittivity, and pydefect 0.10.1 for the correction", "known_error": "Seven anion vacancies' levels were 0.6 eV from measured ones on average; formation energies were 0.5 eV off for Schottky and Frenkel pairs, nearly all in halides, and a like calculation of neutral oxygen vacancies was 0.8 eV off."}, "notes": ["The remaining notes are on the crystal's structure and ground state.", "The gap in r²SCAN is typically 20 to 30% too narrow, by our tests.", "With spin–orbit coupling a gap in r²SCAN is usually too narrow, so it needn't be nearer the real one than the gap without."], "caution": "Some of these results are doubtful; see the notes after them.", "values": {"host_band_gap_eV": 2.95, "stable_charges": [2, 1, 0, -2], "transition_levels": [{"charges": "+2/+1", "above_valence_band_eV": 1.35, "below_conduction_band_eV": 1.6}, {"charges": "+1/0", "above_valence_band_eV": 1.44, "below_conduction_band_eV": 1.52}, {"charges": "0/-2", "above_valence_band_eV": 2.54, "below_conduction_band_eV": 0.41}], "formation_energy_with_fermi_level_at_valence_band_top_eV": {"+2": 0.54, "+1": 1.89, "0": 3.33, "-1": 6.02, "-2": 8.42, "-3": 11.87}, "formation_energy_with_fermi_level_in_mid_gap_eV": 3.33, "growth_for_these_energies": {"favours_the_defect": "most", "chemical_potentials_from_elements_at_0_K_eV": {"Se": -1.88}, "in_equilibrium_with": ["the phases into which the crystal would decompose, in its place", "elemental Be", "solid BeSe from the Materials Project"]}, "opposite_growth": {"chemical_potentials_from_elements_at_0_K_eV": {"Se": -0.95}, "in_equilibrium_with": ["the phases into which the crystal would decompose, in its place", "elemental Te", "solid BeSe from the Materials Project", "solid BeTe from the Materials Project"], "adds_to_formation_energy_eV": 0.93}, "unpaired_electrons": {"+2": 0, "+1": 1, "0": 0, "-2": 0}, "capture_of_a_carrier": {"charge_before": 1, "captures": "electron", "zero_phonon_line_eV": 1.52, "relaxation_energy_eV": 0.62, "mean_phonon_energy_meV": 28, "huang_rhys_factor": 22.3, "classical_barrier_to_nonradiative_capture_eV": 0.33, "emission_peak_if_radiative_eV": 0.9, "emission_width_at_300_K_eV": 0.44}}, "structure": {"cell": {"a": 5.412, "c": 10.811}, "sites": [["Be", "8d", 0.2779, 0.25, 0.125], ["Te", "4a", 0, 0, 0], ["Se", "4b", 0, 0, 0.5]], "relaxed_in": "r²SCAN", "starting_structure": "a calculated one from the Alexandria database"}, "ground_state": {"method": "r²SCAN", "program": "our DFT code", "energy_above_hull_meV_per_atom": 28, "magnetic_order": "none"}, "notes_on_the_results": {"notes": ["Charges from +2 to −4 were calculated, in a supercell of 48 atoms whose images lie 10.1 Å apart. There, at one mean-value k-point, away from Γ, VASP relaxed 20 defect structures with PBEsol, and then, with r²SCAN, the best at each charge that the defect held. A relaxation stops, often at its first step in the second functional, once it is predicted to gain under 4 meV more in the first or 8 meV in the second, and that gain is counted. One that runs out of steps may have up to 50 meV left. The size correction (after Kumagai and Oba) uses a static permittivity of 8.0.", "Aligned by the mean electrostatic potential, HSE06's valence-band top lies 0.31 eV below r²SCAN's, and its conduction-band bottom 0.03 eV above r²SCAN's, whose gap is 2.62 eV with the supercell's settings. These values leave out spin–orbit coupling, which narrows the ground state's gap by 0.19 eV. Unless it is said below, a deep level stays put while those edges move, so its depth changes by that edge's shift.", "The level (0/−2) takes more than one electron at once (negative U), and there the charge −1 lies 0.15 eV higher.", "At a charge of +2, its 4 nearest Be (at first 2.26 Å away) move about 0.6 Å outwards. At a charge of +1, with one unpaired electron and 66% of the atoms' spin on four Be, its 4 nearest Be (at first 2.26 Å away) move about 0.25 Å outwards. At a charge of 0, its 4 nearest Be (at first 2.26 Å away) move about 0.15 Å inwards. At a charge of −2, one Be atom nearby moves 2.3 Å, into the empty site, and then has 3 Be at 2.05 to 2.33 Å.", "These energies put the crystal 28 meV per atom above its competing phases of other formulas, which is within the functional's error, so it is taken as level with them, which narrows the chemical potentials' range or fixes them.", "At a charge of +1 the defect can capture an electron from the conduction-band bottom, which frees 1.52 eV. The atoms then move, by 3.3 amu^½ Å in mass-weighted distance, and give 0.62 eV to phonons, so the emission peaks at 0.90 eV. Of that relaxation, 0.07 eV is the correction for the cell's size, mostly for the ions' polarisation beyond it. The motion and its forces are only those within the cell. By the forces that set off that motion, the phonons' mean energy is 28 meV, and so the Huang–Rhys factor is 22. That makes the band 0.31 eV wide at half its height in the cold, and 0.44 eV at 300 K. The two states' parabolas cross 0.33 eV up, which is the classical barrier to capture without light. Any error in HSE06's gap passes into these energies. Stiff modes rule the phonons' mean energy, so the Huang–Rhys factor is a lower bound. In our tests in GaN, this method's emission peaks were 0.15 to 0.9 eV too low.", "With the Fermi level at the valence-band top, the formation energy is 15.72 eV at a charge of −4. By these runs that charge is never stable, and in a larger cell the defect may not keep it.", "The size correction reaches 2.8 eV, so the energy at a charge of −3 is less sure. The charge +1 is stable by only 0.04 eV, which is within this method's error, so it may not be stable at all. At a charge of −2 it has in effect become Be on Se's site beside a vacancy of Be. No barrier to that change was calculated, so a plain vacancy may persist, with other levels. Only the nearest neighbours are listed, so longer bonds may be left out. HSE06 often makes so wide a gap too narrow, by a few tenths of an eV or, in the widest, by over 2 eV, so levels may lie further from one edge or both than is given, and one just inside the true gap may be missed. The edges' error also passes into the formation energies of charged states, and of those with a shallow or localised carrier."]}, "run_times": {"this_property": ["Our DFT code, r²SCAN single point (8 atoms, 75 k-points): 6 s on 4 vCPUs (Intel Xeon Platinum 8375C).", "Our DFT code, HSE06 single point with band energies (8 atoms, 75 k-points, bands at 1 k-point): 41 s on 16 vCPUs (AMD EPYC).", "Our DFT code, r²SCAN single point with band energies (8 atoms, 147 k-points, bands at 4 k-points): 9 s on 4 vCPUs (AMD EPYC).", "Our DFT code, r²SCAN DFPT Γ-point phonons, permittivity and Born charges with their ground state (8 atoms, 5×5×5 k-mesh, further k-points of its own for the field's response): 16 s on 16 vCPUs (AMD EPYC).", "pydefect, finite-size charge corrections, 23 runs: 2 to 3 s each on 4 vCPUs (AMD EPYC), summing to 51 s.", "Its runs, timed or not, include those on the perfect crystal, and any on an element, but not those behind its hull of competing phases."]}}